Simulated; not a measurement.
{"property": "formation energy and charge levels of a defect in a 2D semiconductor or insulator", "host": "monolayer SnO (litharge type)", "formula": "SnO", "defect": "Ag on a site of Sn", "symbol": "Ag_Sn", "series": ["Atoms on a site of Sn, in monolayer SnO, with what is put in changing", "Monolayers with Ag on the site of a cation, with the host changing"], "method": "Plane-wave PAW DFT in our DFT code, on a free-standing monolayer that repeats only in its plane, with no symmetry and no vibrations. r²SCAN+rVV10 made 78 rough relaxations in a cell of 64 sites at one k-point, from different sites, remade bonds, random moves and net spins, and from the lowest neutral shapes among 120 relaxations in the learned potential PET-MAD and in another. r²SCAN+rVV10 relaxed the lowest few at each charge in the main cell of 100 sites at Γ, and HSE06, which has no dispersion here, relaxed the lowest few of those, and each charge's shape at the next. r²SCAN+rVV10 also tried HSE06's lowest. rev-vdW-DF2 relaxed only r²SCAN+rVV10's lowest, or failing that HSE06's. Each of these three functionals has its own lattice, which is held. Forces were brought under 0.025 eV/Å. The charges from −2 to +2 were tried. The screened hybrid is a single point on HSE06's structure. It is r²SCAN with a share of exact exchange that follows the sheet's calculated screening, from 21% at short range to 100% at long range. Spin–orbit coupling is only in the values that name it, which are single points with any moment along the normal. Each listed charge's lowest state in the main cell was tested by our DFT code's search for lower electronic states. A charged cell is corrected to a lone defect by our own form of the dielectric-slab correction (after Komsa and others, Phys. Rev. X 4, 031044), with r²SCAN+rVV10's static polarisabilities and the far atoms' potentials.", "lab_check_and_known_error": "This kind missed its lab check for levels, sites and ionisation energies, and passed it for the type of doping. The levels were measured by tunnelling in Mo and W dichalcogenides on substrates, while these sheets are free, and are themselves uncertain by 0.1 to 0.35 eV. With spin–orbit shifts added, HSE06's one-electron levels missed 21 measured depths by 0.30 eV on average (14% of the gap, against a mark of 10%), mostly by being shallower, and ordered 87% of clearly different pairs rightly. Its charge transition levels missed 12 by 0.29 eV (15%), the screened hybrid's by 0.27 (14%), and both ordered only 55% rightly. HSE06 had the measured type of doping in 24 of 26 cases, and the site, shape or spin in 10 of 14, some of them measured on thicker crystals, and two hosts' ionisation energies missed by 3% on average. Before doubtful measurements were set aside those were 25 of 29, 10 of 15 and, for three hosts, 6%. No formation energy was checked against a measurement. In r²SCAN+rVV10, and mostly in Mo and W dichalcogenides, a cell about twice as large moved formation energies and levels by 0.02 eV on average (under 1% of the mean energy or gap), though a shallow carrier's can move by 0.2. In that functional VASP repeated 49 formation energies to 0.02 eV on average (0.7% of their mean size), and 99 levels to under 0.01 eV (0.3% of the gap). In 59 cases from across this kind, a search with three times the starts found an HSE06 state that was over 0.1 eV lower (4% of a typical gap) at 10 of 195 charges, by up to 0.85 eV, though at none in a Mo or W dichalcogenide.", "definitions": "A defect counts as named while its guests stay near their sites and no other atom leaves its own by most of a bond. Other defects of the same atoms, such as swaps, weren't searched in full. Charge transition levels are thermodynamic, between the lowest shapes and spins found at each charge, and include the weakly screened energy of charging a sheet in vacuum. Of the band gaps, only the screened hybrid's and G₀W₀'s have that energy too, so a level just beyond another method's edge (a negative depth) can be inside a free sheet's gap. The screened hybrid's depths can be a few tenths of an eV too large, as its gap is mostly wider than G₀W₀'s and lacks spin–orbit coupling. A substrate or a dielectric would narrow the gap, and make donors and acceptors shallower. A carrier spreads over the cell if its mean weight on the outer half of the atoms is over 60% of that on all. A charge that is only such a carrier isn't counted, and a method that doesn't hold a charge has no value for its levels. A defect that is positive at mid-gap acts as a donor, and one that is negative as an acceptor, while a neutral one may still be a deep trap. There two charges are given where a level lies within 0.1 eV, and a neutral defect's spread carrier counts as given up. The screening length is 2π times the in-plane polarisability. One-electron levels are Kohn–Sham eigenvalues above that method's valence band, aligned by the far atoms with no charge correction. They're among the ten bands on either side of the last filled one, less those that spread over the cell. Without spin or spin–orbit coupling each holds two electrons. HSE06's solid reservoirs have r²SCAN+rVV10's cells, which are scaled to its own minimum unless they hold layers, chains or molecules. In a limit that is rich in one of the host's elements, the monolayer sets the other's, and no further compound is considered. A method in which the monolayer is unstable against its elements has no such limits. Heights count from the bent sheet, and nearest atoms are in Å from the defect's middle, with z along the normal. Moments are Hirshfeld's. A small v is a vacancy.", "notes": ["The defects' structures include a slight distortion of the whole sheet.", "Ag_Sn(+2) bends or strains the whole cell, so its energy depends on the cell's size.", "Ag_Sn(+2) fits the model of its charge poorly, so its correction is less sure.", "Ag_Sn(-1) is counted, in r²SCAN+rVV10 and the runs that start from it, with another shape. There: One Ag lies 0.08 Å inwards and 0.35 Å sideways from a site of Sn, with 4 O at 2.34 (×2), 2.40 and 2.53 Å and 1 Sn at 2.99 Å. The sheet bends by 0.2 Å across the cell.", "In the screened hybrid the charge +2 isn't listed as stable, since it's the lowest only at Fermi levels where the perfect sheet itself traps carriers, or within 0.05 eV of those.", "In the screened hybrid the charge +1 is stable over less than 0.15 eV, which is within the method's error.", "In the screened hybrid the charge -2 isn't listed as stable, since it's the lowest only at Fermi levels where the perfect sheet itself traps carriers, or within 0.05 eV of those."], "host_values": {"lattice_constants_Å": {"HSE06": [3.778], "r²SCAN+rVV10": [3.755], "rev-vdW-DF2": [3.815]}, "bonds_in_HSE06_Å": {"Sn–O": [2.22]}, "band_gap_eV": {"HSE06": 3.99, "screened hybrid": 5.62, "r²SCAN+rVV10": 3.42, "rev-vdW-DF2": 3.05, "r²SCAN+rVV10 with spin–orbit coupling": 3.41, "G₀W₀ from r²SCAN, on HSE06's structure": 5.5}, "valence_band_from_the_vacuum_eV": {"HSE06": -6.1, "screened hybrid": -7.05, "r²SCAN+rVV10": -5.85, "rev-vdW-DF2": -5.58, "r²SCAN+rVV10 with spin–orbit coupling": -5.86}, "static_screening_length_in_r²SCAN+rVV10_Å": 35.6, "carriers_trapped_by_the_perfect_sheet": {"about": "In the same cells and methods, the sheet with no defect was searched for a pair of holes or of electrons that traps itself, from joined atoms and broken bonds, and in HSE06 for a single carrier, from a few distortions. A positive depth means that they are lower trapped than in the band, and a negative one that the state is metastable. No barrier to trapping was calculated, and none of this was checked against a measurement.", "states": [{"carriers": "an electron", "structure_in_HSE06": "Of the host's atoms, these have drawn apart: O–Sn from 2.22 to 3.40 Å (×2). The sheet bends by 0.2 Å across the cell. The largest moment is 0.62 μB, on Sn.", "transition": "(0/-1)", "below_the_conduction_band_eV": {"HSE06": 0.28, "screened hybrid": 0.99}}, {"carriers": "two electrons", "structure_in_HSE06": "Of the host's atoms, these have drawn together: Sn–Sn from 3.78 to 2.96 Å. Of the host's atoms, these have drawn apart: O–Sn from 2.22 to 3.37 Å (×2) and O–Sn from 2.22 to 3.41 Å (×2). The sheet bends by 0.2 Å across the cell.", "transition": "(0/-2)", "below_the_conduction_band_eV": {"HSE06": 0.14, "screened hybrid": 0.84, "r²SCAN+rVV10": -0.21}}, {"carriers": "a hole", "structure_in_HSE06": "No bond is made or broken. The largest moment is 0.52 μB, on Sn.", "transition": "(+1/0)", "above_the_valence_band_eV": {"HSE06": 0.01, "screened hybrid": 0.78}}, {"carriers": "two holes", "structure_in_HSE06": "One O lies 0.25 Å from the sheet's middle plane, with 1 O at 1.45 Å and 2 Sn at 2.18 and 2.20 Å. A site of O is empty, and around it Sn–Sn is 3.74, 3.85, 3.89, 4.02, 4.16 and 4.33 Å, against 3.54 and 3.78 Å in the perfect sheet. Of the host's atoms, these have drawn apart: O–Sn from 2.22 to 2.68 Å and O–Sn from 2.22 to 2.90 Å. The sheet bends by 0.3 Å across the cell.", "transition": "(+2/0)", "above_the_valence_band_eV": {"HSE06": -1.02, "screened hybrid": -0.39, "r²SCAN+rVV10": -1.55}}]}, "formation_energy_eV_per_formula_unit": {"HSE06": -2.35, "r²SCAN+rVV10": -2.63, "rev-vdW-DF2": -2.62}}, "formation_energy_when_neutral_eV": {"from fcc Ag and α-Sn": {"HSE06": 2.74, "r²SCAN+rVV10": 3.06, "rev-vdW-DF2": 3.16}, "on the two limits": "They are lower bounds, since a guest's own compounds with the host's elements may form first, which can raise them by several eV.", "Sn-rich, with Ag from fcc Ag": {"HSE06": 2.74, "r²SCAN+rVV10": 3.06, "rev-vdW-DF2": 3.16}, "O-rich, with Ag from fcc Ag": {"HSE06": 0.39, "r²SCAN+rVV10": 0.43, "rev-vdW-DF2": 0.54}}, "charge_with_the_Fermi_level_at_mid_gap": {"HSE06": "-1", "screened hybrid": "-1", "r²SCAN+rVV10": "-1", "rev-vdW-DF2": "-1"}, "charges_stable_within_the_gap": {"HSE06": [1, 0, -1], "screened hybrid": [1, 0, -1]}, "charge_transition_levels": [{"transition": "(+2/+1)", "caution": "Some of these results are doubtful; see the notes after them.", "from_the_vacuum_eV": {"HSE06": -6.71, "screened hybrid": -6.85, "r²SCAN+rVV10": -6.81, "r²SCAN+rVV10 with spin–orbit coupling": -6.81}, "above_the_valence_band_eV": {"HSE06": -0.61, "screened hybrid": 0.21, "r²SCAN+rVV10": -0.95, "r²SCAN+rVV10 with spin–orbit coupling": -0.95}, "below_the_conduction_band_eV": {"HSE06": 4.6, "screened hybrid": 5.41, "r²SCAN+rVV10": 4.37, "r²SCAN+rVV10 with spin–orbit coupling": 4.36}, "notes_on_the_results": {"caution": ["In HSE06 and the screened hybrid the perfect sheet's own level for trapped holes is deeper than this one or within 0.2 eV of it, so in this step the defect holds them little better, if at all. At the charge +2 the carrier is lower when spread over the cell in HSE06 and r²SCAN+rVV10, where a higher state that holds it is counted."]}}, {"transition": "(+1/0)", "caution": "Some of these results are doubtful; see the notes after them.", "from_the_vacuum_eV": {"HSE06": -5.73, "screened hybrid": -6.12, "r²SCAN+rVV10": -5.85, "rev-vdW-DF2": -5.7, "r²SCAN+rVV10 with spin–orbit coupling": -5.86}, "above_the_valence_band_eV": {"HSE06": 0.37, "screened hybrid": 0.93, "r²SCAN+rVV10": 0.0, "rev-vdW-DF2": -0.11, "r²SCAN+rVV10 with spin–orbit coupling": 0.0}, "below_the_conduction_band_eV": {"HSE06": 3.62, "screened hybrid": 4.69, "r²SCAN+rVV10": 3.41, "rev-vdW-DF2": 3.16, "r²SCAN+rVV10 with spin–orbit coupling": 3.4}, "notes_on_the_results": {"caution": ["In the screened hybrid the perfect sheet's own level for trapped holes is deeper than this one or within 0.2 eV of it, so in this step the defect holds them little better, if at all."]}}, {"transition": "(0/-1)", "caution": "Some of these results are doubtful; see the notes after them.", "from_the_vacuum_eV": {"HSE06": -5.08, "screened hybrid": -5.25, "r²SCAN+rVV10": -5.12, "rev-vdW-DF2": -5.04, "r²SCAN+rVV10 with spin–orbit coupling": -5.13}, "above_the_valence_band_eV": {"HSE06": 1.02, "screened hybrid": 1.8, "r²SCAN+rVV10": 0.73, "rev-vdW-DF2": 0.55, "r²SCAN+rVV10 with spin–orbit coupling": 0.73}, "below_the_conduction_band_eV": {"HSE06": 2.97, "screened hybrid": 3.82, "r²SCAN+rVV10": 2.69, "rev-vdW-DF2": 2.5, "r²SCAN+rVV10 with spin–orbit coupling": 2.68}, "notes_on_the_results": {"caution": ["At the charge -1, r²SCAN+rVV10 has another shape or spin than HSE06, and rev-vdW-DF2 starts from that."]}}, {"transition": "(-1/-2)", "from_the_vacuum_eV": {"HSE06": -1.99, "screened hybrid": -2.06, "r²SCAN+rVV10": -2.13, "rev-vdW-DF2": -2.08, "r²SCAN+rVV10 with spin–orbit coupling": -2.15}, "above_the_valence_band_eV": {"HSE06": 4.11, "screened hybrid": 4.99, "r²SCAN+rVV10": 3.72, "rev-vdW-DF2": 3.5, "r²SCAN+rVV10 with spin–orbit coupling": 3.71}, "below_the_conduction_band_eV": {"HSE06": -0.11, "screened hybrid": 0.63, "r²SCAN+rVV10": -0.3, "rev-vdW-DF2": -0.46, "r²SCAN+rVV10 with spin–orbit coupling": -0.31}, "notes_on_the_results": {"caution": ["In HSE06 and the screened hybrid the perfect sheet's own level for trapped electrons is deeper than this one or within 0.2 eV of it, so in this step the defect holds them little better, if at all. At the charge -1, r²SCAN+rVV10 has another shape or spin than HSE06, and rev-vdW-DF2 starts from that."]}}], "agreement_of_the_methods": "HSE06, r²SCAN+rVV10 and rev-vdW-DF2 agree on the sign of the formation energy from the elements, and span 0.42 eV, or 13% of the largest. HSE06, screened hybrid, r²SCAN+rVV10 and rev-vdW-DF2 agree on its charge at mid-gap. From the vacuum, the 3 functionals' (+2/+1) levels span 0.14 eV, or 4% of HSE06's gap. From the vacuum, the 4 functionals' (+1/0) levels span 0.42 eV, or 11% of HSE06's gap. From the vacuum, the 4 functionals' (0/-1) levels span 0.21 eV, or 5% of HSE06's gap. From the vacuum, the 4 functionals' (-1/-2) levels span 0.14 eV, or 4% of HSE06's gap.", "states": [{"charge": 2, "method": "HSE06", "net_spin_μB": 1, "structure": "One O lies 0.97 Å along the normal and 0.44 Å sideways from a site of O, with 2 Sn at 2.08 and 2.11 Å and 1 Ag at 2.34 Å. From it, that site's other neighbours are 1 Sn at 2.54 Å. One O lies 0.96 Å along the normal and 0.47 Å sideways from a site of O, with 3 Sn at 2.08 (×2) and 2.15 Å. One Ag lies 0.51 Å outwards and 0.86 Å sideways from a site of Sn, with 1 O at 2.34 Å and 1 Sn at 2.75 Å. From it, that site's other neighbours are 2 O at 2.62 and 2.68 Å. Of the host's atoms, these have drawn together: Sn–Sn from 3.78 to 2.83 Å. Of the host's atoms, these have drawn apart: O–Sn from 2.22 to 2.77 Å. The sheet bends by 0.6 Å across the cell.", "largest_moments_μB": ["Sn 0.54", "O 0.10", "O 0.09", "O 0.07", "O 0.07"], "Bader_charges_e": ["O -1.29", "O -1.34", "Ag +0.51"], "one_electron_levels_in_the_gap_eV": {"HSE06": ["1.74: up, empty, 65% on Sn, 35% on O", "3.38: up, empty, 37% on Ag, 36% on Sn, 27% on O", "1.24: down, empty, 65% on Sn, 35% on O", "1.74: down, empty, 65% on Sn, 35% on O", "3.38: down, empty, 37% on Ag, 36% on Sn, 27% on O"], "r²SCAN+rVV10 with spin–orbit coupling": ["0.46: empty", "0.87 (×2): empty", "2.73 (×2): empty"]}, "charge_correction_eV": 2.96, "nearest_atoms": ["O -0.01 1.74 1.28", "O -0.01 -2.06 -1.09", "Ag 0.05 -0.56 1.69", "Sn 1.39 1.94 -0.29", "Sn -1.44 1.89 -0.23", "Sn -0.05 -3.12 0.70", "Sn 1.95 -1.56 -1.55", "Sn -2.09 -1.66 -1.50", "O -1.95 -0.08 -0.04", "O 1.95 -0.04 -0.03", "O 1.51 3.92 0.41", "O -1.58 3.88 0.40", "Sn -0.04 4.22 1.86", "O -2.06 -3.39 -0.08", "O 2.18 -3.34 -0.24", "O 0.07 -5.05 -0.04", "O 3.39 2.16 0.07", "O -3.43 2.08 0.13"], "next_states_found": [{"higher_by_eV": {"HSE06": 0.06}, "net_spin_μB": 1, "structure": "One O lies 0.99 Å along the normal and 0.48 Å sideways from a site of O, with 2 Sn at 2.06 and 2.12 Å and 1 Ag at 2.34 Å. From it, that site's other neighbours are 1 Sn at 2.62 Å. One O lies 0.97 Å along the normal and 0.50 Å sideways from a site of O, with 3 Sn at 2.05, 2.11 and 2.20 Å. One Ag lies 0.53 Å outwards and 0.90 Å sideways from a site of Sn, with 1 O at 2.34 Å and 1 Sn at 2.77 Å. From it, that site's other neighbours are 2 O at 2.63 and 2.71 Å. Of the host's atoms, these have drawn together: Sn–Sn from 3.78 to 2.82 Å. The sheet bends by 0.6 Å across the cell."}, {"higher_by_eV": {"HSE06": 0.23}, "net_spin_μB": 3, "structure": "One Ag lies 0.19 Å outwards and 0.65 Å sideways from a site of Sn, with 3 O at 2.43, 2.47 and 2.52 Å and 1 Sn at 2.80 Å. From it, that site's other neighbours are 1 O at 2.76 Å. Of the host's atoms, these have drawn apart: O–Sn from 2.22 to 3.19 Å. The sheet bends by 0.4 Å across the cell."}]}, {"charge": 1, "method": "HSE06", "net_spin_μB": 0, "structure": "One O lies 0.97 Å along the normal and 0.42 Å sideways from a site of O, with 2 Sn at 2.10 Å and 1 Ag at 2.38 Å. From it, that site's other neighbours are 1 Sn at 2.49 Å. One O lies 0.96 Å along the normal and 0.49 Å sideways from a site of O, with 3 Sn at 2.07 and 2.12 (×2) Å. One Ag lies 0.47 Å outwards and 0.87 Å sideways from a site of Sn, with 1 O at 2.38 Å and 1 Sn at 2.74 Å. From it, that site's other neighbours are 2 O at 2.62 Å. Of the host's atoms, these have drawn together: Sn–Sn from 3.78 to 2.83 Å. The sheet bends by 0.5 Å across the cell.", "Bader_charges_e": ["O -1.29", "O -1.34", "Ag +0.50"], "one_electron_levels_in_the_gap_eV": {"HSE06": ["1.71: empty, 65% on Sn, 35% on O", "3.40: empty, 38% on Ag, 35% on Sn, 27% on O"], "r²SCAN+rVV10 with spin–orbit coupling": ["0.84 (×2): empty", "2.76 (×2): empty"]}, "charge_correction_eV": 0.77, "nearest_atoms": ["O 0.00 2.39 1.27", "O 0.00 -1.46 -1.04", "Ag 0.00 0.05 1.67", "Sn -1.42 2.52 -0.27", "Sn 1.42 2.52 -0.26", "Sn 0.00 -2.53 0.74", "Sn 2.04 -1.05 -1.47", "Sn -2.03 -1.05 -1.47", "O -1.94 0.55 -0.01", "O 1.94 0.55 -0.01", "O -1.55 4.52 0.37", "O 1.55 4.52 0.37", "Sn 0.00 4.82 1.83", "O 2.10 -2.77 -0.08", "O -2.09 -2.77 -0.08", "O 0.00 -4.47 -0.01", "O -3.41 2.73 0.08", "O 3.41 2.74 0.09"], "next_states_found": [{"higher_by_eV": {"HSE06": 0.18}, "net_spin_μB": 2, "structure": "One Ag lies 0.10 Å outwards and 0.63 Å sideways from a site of Sn, with 3 O at 2.43 Å and 1 Sn at 2.85 Å. From it, that site's other neighbours are 1 O at 2.71 Å. Of the host's atoms, these have drawn apart: O–Sn from 2.22 to 2.79 Å. The sheet bends by 0.4 Å across the cell."}, {"higher_by_eV": {"HSE06": 0.23}, "net_spin_μB": 2, "structure": "One Ag lies 0.15 Å outwards and 0.69 Å sideways from a site of Sn, with 3 O at 2.46 (×2) and 2.47 Å and 1 Sn at 2.82 Å. From it, that site's other neighbours are 1 O at 2.67 Å. The sheet bends by 0.4 Å across the cell."}]}, {"charge": 0, "method": "HSE06", "net_spin_μB": 1, "structure": "One Ag lies 0.07 Å outwards and 0.61 Å sideways from a site of Sn, with 3 O at 2.37 and 2.45 (×2) Å and 1 Sn at 2.92 Å. From it, that site's other neighbours are 1 O at 2.62 Å. The sheet bends by 0.3 Å across the cell.", "largest_moments_μB": ["Sn 0.53", "O 0.10", "O 0.09", "O 0.08", "O 0.08"], "Bader_charges_e": ["Ag +0.59"], "one_electron_levels_in_the_gap_eV": {"HSE06": ["0.06: up, filled, 58% on Sn, 40% on O", "0.10: up, filled, 59% on Sn, 40% on O", "3.30: up, empty, 43% on Ag, 33% on Sn, 24% on O", "0.06: down, filled, 58% on Sn, 40% on O", "0.11: down, filled, 58% on Sn, 41% on O", "1.40: down, empty, 64% on Sn, 36% on O", "3.33: down, empty, 43% on Ag, 33% on Sn, 24% on O"], "r²SCAN+rVV10 with spin–orbit coupling": ["0.06: filled", "0.12 (×3): filled", "0.72: empty", "2.78 (×2): empty"]}, "nearest_atoms": ["Ag 0.00 0.00 1.15", "O -0.05 -2.30 0.30", "O -2.13 -0.31 0.00", "O 1.97 -0.30 -0.13", "O -0.11 1.68 -0.87", "Sn -0.13 2.90 0.85", "Sn -1.85 -2.25 -0.69", "Sn 1.70 -2.28 -1.05"], "next_states_found": [{"higher_by_eV": {"HSE06": 0.07}, "net_spin_μB": 1, "structure": "One Ag lies 0.44 Å sideways from a site of Sn, with 3 O at 2.38 (×2) and 2.44 Å and 1 Sn at 3.02 Å. From it, that site's other neighbours are 1 O at 2.54 Å. The sheet bends by 0.2 Å across the cell."}, {"higher_by_eV": {"HSE06": 0.07}, "net_spin_μB": 1, "structure": "One O lies 0.86 Å along the normal and 0.47 Å sideways from a site of O, with 3 Sn at 2.09 and 2.13 (×2) Å. One Ag lies 0.10 Å outwards and 0.70 Å sideways from a site of Sn, with 3 O at 2.41 and 2.44 (×2) Å and 1 Sn at 2.84 Å. Those two sites are 2.22 Å apart. Of the host's atoms, these have drawn together: Sn–Sn from 3.78 to 3.16 Å. The sheet bends by 0.3 Å across the cell."}]}, {"charge": -1, "method": "HSE06", "net_spin_μB": 0, "structure": "One Ag lies 0.08 Å inwards and 0.05 Å sideways from a site of Sn, with 4 O at 2.36 (×2), 2.43 and 2.45 Å and 1 Sn at 3.42 Å.", "Bader_charges_e": ["Ag +0.63"], "one_electron_levels_in_the_gap_eV": {"HSE06": ["0.01: filled, 60% on Sn, 39% on O", "0.04: filled, 61% on Sn, 39% on O", "0.09: filled, 60% on Sn, 40% on O", "0.14: filled, 59% on Sn, 40% on O", "0.19: filled, 59% on Sn, 40% on O", "3.39: empty, 44% on Ag, 33% on Sn, 23% on O"], "r²SCAN+rVV10 with spin–orbit coupling": ["0.04 (×2): filled", "0.13 (×2): filled", "0.19 (×4): filled", "2.85 (×2): empty"]}, "charge_correction_eV": 0.7, "nearest_atoms": ["Ag 0.00 0.00 0.96", "O -2.12 0.01 -0.07", "O 2.13 0.04 -0.06", "O -0.01 2.02 -0.40", "O 0.01 -1.96 -0.50", "Sn 0.03 -3.42 1.03"]}, {"charge": -2, "method": "HSE06", "net_spin_μB": 1, "structure": "One Ag lies 0.20 Å outwards and 0.52 Å sideways from a site of Sn, with 1 Sn at 2.96 Å. From it, that site's other neighbours are 4 O at 2.54, 2.58 (×2) and 2.73 Å. Of the host's atoms, these have drawn apart: O–Sn from 2.22 to 2.71 Å. The sheet bends by 0.2 Å across the cell.", "largest_moments_μB": ["Ag 0.40", "Sn 0.28"], "Bader_charges_e": ["Ag +0.20"], "one_electron_levels_in_the_gap_eV": {"HSE06": ["0.03: up, filled, 61% on Sn, 39% on O", "0.08 (×2): up, filled, 61% on Sn, 39% on O", "0.13: up, filled, 61% on Sn, 39% on O", "0.19: up, filled, 60% on Sn, 40% on O", "0.30: up, filled, 60% on Sn, 39% on O", "2.22: up, filled, 43% on Ag, 36% on Sn, 21% on O", "0.04 (×2): down, filled, 62% on Sn, 38% on O", "0.10 (×2): down, filled, 60% on Sn, 39% on O", "0.16: down, filled, 60% on Sn, 39% on O", "0.21: down, filled, 60% on Sn, 40% on O", "0.32: down, filled, 60% on Sn, 39% on O", "3.37: down, empty, 40% on Sn, 38% on Ag, 22% on O"], "r²SCAN+rVV10 with spin–orbit coupling": ["0.06 (×3): filled", "0.11 (×3): filled", "0.16 (×2): filled", "0.22 (×2): filled", "0.24: filled", "0.34 (×2): filled", "2.07: filled", "2.92: empty"]}, "charge_correction_eV": 2.93, "nearest_atoms": ["Ag 0.00 0.00 1.18", "O 2.28 0.00 0.06", "O 0.24 2.05 -0.38", "O 0.25 -2.04 -0.40", "O -1.88 0.00 -0.80", "Sn -2.95 0.01 1.02", "Sn 2.22 1.75 -1.21", "Sn 2.22 -1.74 -1.21"], "next_states_found": [{"higher_by_eV": {"HSE06": 0.08}, "net_spin_μB": 1, "structure": "One Ag lies 0.43 Å outwards from a site of Sn, with 2 O at 2.68 Å and 2 Sn at 3.40 and 3.42 Å. From it, that site's other neighbours are 2 O at 2.81 Å. The sheet bends by 0.2 Å across the cell."}]}], "lowest_neutral_shapes_of_the_search": [{"method": "r²SCAN+rVV10, roughly, in the small cell", "above_the_lowest_eV": 0.0, "net_spin_μB": 1, "structure": "One Ag lies 0.10 Å outwards and 0.63 Å sideways from a site of Sn, with 3 O at 2.39 Å and 1 Sn at 2.81 Å. From it, that site's other neighbours are 1 O at 2.70 Å. Of the host's atoms, these have drawn together: Sn–Sn from 3.76 to 3.17 Å. The sheet bends by 0.3 Å across the cell."}, {"method": "r²SCAN+rVV10, roughly, in the small cell", "above_the_lowest_eV": 0.22, "net_spin_μB": 1, "structure": "One Ag lies 0.84 Å inwards and 0.18 Å sideways from a site of Sn, with 4 O at 2.11 (×3) and 2.12 Å and 4 Sn at 3.21 (×3) and 3.22 Å. The sheet bends by 0.1 Å across the cell."}], "run_times": ["r²SCAN+rVV10 single point in our DFT code (64 atoms): 26 s on 4 vCPUs (AMD EPYC).", "r²SCAN+rVV10 rough relaxations of the search, up to eight in turn, in our DFT code, 17 runs (64 atoms): 60 to 2,482 s each on 4 vCPUs (AMD EPYC, Intel Xeon).", "relaxations with a learned potential, and not DFT (64 atoms): 13 s on one shared H100.", "relaxations with the learned potential PET-MAD, and not DFT (64 atoms): 138 s on 16 vCPUs (Intel Xeon).", "r²SCAN+rVV10 single point in our DFT code, 7 runs (100 atoms): 32 to 126 s each on 16 vCPUs (AMD EPYC, Intel Xeon).", "r²SCAN+rVV10 relaxation in our DFT code, 14 runs (100 atoms): 72 to 619 s each on 16 vCPUs (AMD EPYC, Intel Xeon).", "HSE06 single point in our DFT code (100 atoms): 16 s on one H200.", "HSE06 relaxation in our DFT code, 6 runs (100 atoms): 402 to 1,262 s each on 16 vCPUs (AMD EPYC, Intel Xeon).", "HSE06 relaxation in our DFT code, 12 runs (100 atoms): 13 to 43 s each on one H200.", "HSE06 relaxation in our DFT code, 5 runs (100 atoms): 21 to 25 s each on one H100.", "HSE06 search for a lower electronic state in our DFT code (100 atoms): 34 s on one H100.", "r²SCAN+rVV10 search for a lower electronic state in our DFT code, 5 runs (100 atoms): 190 to 346 s each on 16 vCPUs (AMD EPYC, Intel Xeon).", "screened hybrid single point in our DFT code (100 atoms): 31 s on one H200.", "screened hybrid single point with a search for a lower electronic state in our DFT code, 4 runs (100 atoms): 50 to 110 s each on one H100.", "rev-vdW-DF2 single point in our DFT code (100 atoms): 28 s on 16 vCPUs (AMD EPYC).", "rev-vdW-DF2 relaxation with a search for a lower electronic state in our DFT code, 5 runs (100 atoms): 106 to 462 s each on 16 vCPUs (AMD EPYC).", "r²SCAN+rVV10 spin–orbit single point in our DFT code (100 atoms): 14 s on one H100.", "r²SCAN+rVV10 spin–orbit single point with a search for a lower electronic state in our DFT code, 2 runs (100 atoms): 15 to 30 s each on one H100.", "HSE06 search for a lower electronic state in our DFT code, 4 runs (100 atoms): 31 to 37 s each on one H200.", "r²SCAN+rVV10 spin–orbit single point with a search for a lower electronic state in our DFT code, 3 runs (100 atoms): 15 to 28 s each on one H200.", "HSE06 search for a lower electronic state in our DFT code (100 atoms): 1,922 s on 16 vCPUs (AMD EPYC).", "screened hybrid single point with a search for a lower electronic state in our DFT code (100 atoms): 97 s on one H200."]}